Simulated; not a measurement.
{"formula": "TlBrF", "space_group": "Pm", "property": "refractive index and optical absorption", "method": {"name": "r²SCAN+rVV10 by independent particles, moved to HSE06's gap, without excitons, local fields, phonons or spin–orbit coupling", "program": "dft", "known_error": "In our tests on 54 crystals with direct gaps over 1.2 eV, it missed the refractive index measured below the gap by 3% on average, while Abbe numbers were about a quarter too high, and absorption near the edge was often only half the measured."}, "notes": ["Local fields would lower the index and the absorption most for light polarised perpendicular to its layers. In our tests on four layered semiconductors, that index less the one within the layers was 0.2 to 0.6 too high, so a large birefringence may be half the real one, and a small one many times too small or of the wrong sign. If p, d or f levels of Tl form a band edge, spin–orbit coupling mixes them, which can brighten a weak or forbidden transition, though not one that parity forbids, and can shrink the spread between polarisations.", "The onsets share the error of HSE06's gap. In our tests on 150 semiconductors to which it gave 1 to 4 eV, HSE06 missed the measured gap by 0.3 eV on average, and was up to about 1 eV too narrow in ionic ones.", "Coordinates of k are in the reciprocal axes of the conventional cell.", "The remaining notes are on the crystal's structure and ground state.", "The gap of a halide in r²SCAN+rVV10 is typically 25 to 35% too narrow, by our tests."], "structure": {"cell": {"a": 5.614, "b": 3.854, "c": 6.846, "beta": 95.37}, "sites": [["Tl", "1a", 0, 0, 0], ["Tl", "1b", 0.2975, 0.5, 0.5166], ["Br", "1a", 0.5728, 0, 0.3546], ["Br", "1b", 0.4823, 0.5, 0.88], ["F", "1a", 0.1067, 0, 0.595], ["F", "1b", 0.0533, 0.5, 0.259]], "relaxed_in": "r²SCAN+rVV10", "starting_structure": "a calculated one from the Alexandria database"}, "values": {"refractive_index_at_long_wavelengths": 2.07, "electronic_permittivity": 4.3, "refractive_index_at_589_nm": 2.2, "refractive_index_at_589_nm_by_polarisation": {"nearly perpendicular to the bc plane": 2.11, "along b": 2.18, "at 3° from c": 2.29}, "birefringence_at_long_wavelengths": 0.128, "birefringence_at_589_nm": 0.179, "abbe_number": null, "onset_of_direct_absorption_at_1_per_μm_eV": 2.74, "onset_above_band_gap_eV": 0.22, "onset_of_direct_absorption_at_10_per_μm_eV": 3.36, "direct_absorption_at_589_nm_per_μm": 0, "efficiency_of_an_ideal_solar_cell_0.5_μm_thick_by_direct_absorption_percent": 7.4}, "ground_state": {"method": "r²SCAN+rVV10", "program": "dft", "energy_above_hull_meV_per_atom": 24, "magnetic_order": "none"}, "notes_on_the_results": {"notes": ["Every transition is moved up by 0.61 eV, which makes the least direct gap 2.66 eV, as in HSE06. The band gap in HSE06 is 2.51 eV, and without phonons nothing is absorbed between the two.", "The transition across r²SCAN+rVV10's least direct gap, at the zone-boundary point k = (0.5, 0, 0), is weak: its Kane energy 2|p|²/m is 0.54 eV, as a mean over polarisations. The first transition at that point whose mean Kane energy is 1 eV or more lies 0.78 eV higher.", "Some polarisation reaches 1 per μm at 2.67 eV, and at 3.06 eV all of them do, a spread of 0.39 eV. The first polarisation lies at 15° from a and the last at 24° from c, 86° apart.", "Up to 10 eV, the mean ε₂, smoothed by 0.1 eV, has peaks of 3.5 at 3.9 eV and 7.0 at 6.5 eV.", "The mean index rises by 0.1339 from 656 to 486 nm, for an Abbe number of 9.0, which doesn't count, since the crystal absorbs at or near those wavelengths.", "Sunlight (AM1.5G) offers 6.0 mA/cm² above the band gap of 2.51 eV, of which a film 500 nm thick on a mirror, with no reflection at its front, absorbs 3.7 by direct transitions. With only the radiative loss of a perfect absorber with that gap, a film's efficiency would be 7.4%."]}, "run_times": {"this_property": ["HSE06 single point with band energies (6 atoms, 72 k-points, bands at 5 k-points): 15 s on 16 vCPUs (Intel Xeon).", "r²SCAN+rVV10 single point with independent-particle optics (6 atoms, 120 k-points, 60-point k-mesh for the optics, 55 bands, k·p interpolation between the k-points): 28 s on 4 vCPUs (Intel Xeon).", "r²SCAN+rVV10 single point with independent-particle optics (6 atoms, 120 k-points, 1 k-point for the optics, 12 empty bands): 20 s on 4 vCPUs (Intel Xeon).", "Together these used 7.2 vCPU-minutes."]}}